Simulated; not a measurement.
{"formula": "RbPdF3", "space_group": "Pm-3m", "property": "lattice thermal conductivity", "of": {"temperature_K": 300}, "method": {"name": "the phonons' Boltzmann equation with three-phonon, four-phonon and isotope scattering but none by spins, and wave-like tunnelling between branches, on forces from r²SCAN", "program": "The DFT code, phono3py 4.13 and FourPhonon 1.3, with our own scripts for the force constants", "known_error": "In our test of r²SCAN near 300 K on 7 crystals with such strongly damped phonons, it was typically a factor of 1.4 from the measured value, and mostly too low. None of those was a metal or a magnet, or held hydrogen."}, "notes": ["The crystal is taken as perfectly ordered, and any mixing of its elements on one kind of site, as in a solid solution, would usually lower the conductivity, and greatly if their masses differ widely.", "The conductivity is a mean over directions, for the perfect lattice as it is at 0 K, whether or not that survives to this temperature.", "The force constants were fitted to the forces in 46 randomly displaced supercells, with Born charges found by perturbation theory with PBEsol+U, on the crystal as relaxed in that, with a U of 3.5 eV on Pd.", "The forces are those of the antiferromagnetic state that was calculated, at 0 K. Heat that the spins carry is left out, and so is their scattering of phonons. That scattering would lower the lattice's part, above all where the spins are disordered. In our test at 300 K, MnF₂, MnO and MnTe, and NiO and Fe₂O₃ with a U, came out at 0.7 to 1.4 times their measured conductivities, but Cr₂O₃ at 3.4 times.", "The strongest bonds set the cubic forces' share, which says little of a loosely held atom.", "The carriers' medians are weighted by the heat that each mode carries, and that of the free path needn't be the product of the other two. These medians follow whichever modes still carry the heat, so more scattering can raise them.", "Branches are counted from the lowest at each wavevector.", "The phonons' mesh has 2,197 wavevectors, and a listed mode's share of the heat is that of all its equivalent wavevectors together. The modes nearest Γ also stand for the longer waves that the mesh misses, so their shares, and those of the lowest frequencies, depend on the mesh. The four-phonon rates are sampled at random, so the lifetime and share of a mode that is scattered mostly that way can be far off.", "Tunnelling between branches is in the conductivity, and is left out of the shares of the heat and of the medians.", "The heat capacity and the diffusivity too are the vibrations' alone.", "Wavevectors q are in the reciprocal axes of the conventional cell.", "The remaining notes are on the crystal's structure and ground state.", "r²SCAN can choose the wrong magnetic order, or give one to a crystal that really has none."], "caution": "Some of these results are doubtful; see the notes after them.", "values": {"conductivity_W_per_m_K": 2.0, "isotopically_pure_conductivity_W_per_m_K": 2.0, "conductivity_in_100_nm_grains_W_per_m_K": 1.8, "frequency_below_which_heat_is_carried_in_100_nm_grains_cm-1": {"50%": 92, "90%": 244}, "percent_of_heat_by_the_lowest_three_branches_in_100_nm_grains": 45, "lattice_thermal_diffusivity_mm2_per_s": 0.82, "isochoric_heat_capacity_MJ_per_m3_K": 2.38, "heat_carriers": {"median_free_path_nm": 2.9, "median_speed_km_per_s": 2.1, "median_lifetime_ps": 1.5, "percent_of_heat_capacity_that_carries_half_the_heat": 4.2}, "frequency_below_which_heat_is_carried_cm-1": {"50%": 82, "90%": 237}, "percent_of_heat_by_frequency_cm-1": {"0 to 50": 35, "50 to 100": 22, "100 to 150": 17, "150 to 200": 9, "200 to 250": 8, "250 to 300": 0, "300 to 350": 0, "350 to 400": 3, "400 to 450": 5}, "percent_of_heat_by_branch": {"1": 15, "2": 16, "3": 19, "4": 5, "5": 7, "6": 7, "7 to 15": 30}, "modes_that_carry_the_most_heat": [{"branch": 3, "at": "q = (1/13, 0, 0)", "equivalent_wavevectors": 6, "frequency_cm-1": 31, "speed_km_per_s": 5.0, "lifetime_ps": 14, "percent_of_heat": 5.4}, {"branch": 3, "at": "q = (1/13, 1/13, 0)", "equivalent_wavevectors": 12, "frequency_cm-1": 38, "speed_km_per_s": 4.3, "lifetime_ps": 9.2, "percent_of_heat": 4.6}, {"branch": 2, "at": "q = (1/13, 1/13, 0)", "equivalent_wavevectors": 12, "frequency_cm-1": 27, "speed_km_per_s": 3.0, "lifetime_ps": 10, "percent_of_heat": 2.5}, {"branch": 2, "at": "q = (2/13, 1/13, 0)", "equivalent_wavevectors": 24, "frequency_cm-1": 35, "speed_km_per_s": 3.1, "lifetime_ps": 5.7, "percent_of_heat": 2.3}, {"branch": 3, "at": "q = (2/13, 1/13, 0)", "equivalent_wavevectors": 24, "frequency_cm-1": 60, "speed_km_per_s": 3.6, "lifetime_ps": 3.9, "percent_of_heat": 2.1}, {"branch": 3, "at": "q = (1/13, 1/13, 1/13)", "equivalent_wavevectors": 8, "frequency_cm-1": 44, "speed_km_per_s": 4.0, "lifetime_ps": 8.0, "percent_of_heat": 2.0}, {"branch": 3, "at": "q = (2/13, 1/13, 1/13)", "equivalent_wavevectors": 24, "frequency_cm-1": 63, "speed_km_per_s": 3.4, "lifetime_ps": 3.5, "percent_of_heat": 1.6}, {"branch": 2, "at": "q = (2/13, 1/13, 1/13)", "equivalent_wavevectors": 24, "frequency_cm-1": 38, "speed_km_per_s": 2.6, "lifetime_ps": 5.1, "percent_of_heat": 1.4}], "heat_capacity_weighted_anharmonic_linewidth_percent_of_frequency": 6.6, "cubic_forces_at_classical_thermal_displacements_percent_of_harmonic": 26, "four_phonon_percent_of_heat_carrying_phonons_scattering": 25, "tunnelling_percent_of_conductivity": 15}, "structure": {"cell": {"a": 4.3}, "sites": [["Rb", "1a", 0, 0, 0], ["Pd", "1b", 0.5, 0.5, 0.5], ["F", "3c", 0, 0.5, 0.5]], "relaxed_in": "r²SCAN", "starting_structure": "a calculated one from the Materials Project"}, "ground_state": {"method": "r²SCAN", "program": "dft", "energy_above_hull_meV_per_atom": 0, "magnetic_order": "antiferromagnetic"}, "notes_on_the_results": {"notes": ["The conductivity would be 39% higher without four-phonon scattering, and 1% lower in the relaxation-time approximation.", "Our own correction for the longest sound waves, which phono3py's mesh samples poorly, gives 6% of the conductivity.", "The grains' walls are taken to scatter every phonon. The conductivity in grains includes 0.29 W/(m K) of tunnelling, which was calculated again with the walls' scattering added to the modes' widths.", "Tunnelling isn't calculated again for the mean values without four-phonon scattering and with one isotope of each element, but is held at 0.29 W/(m K).", "By the fitted force constants, the lowest optical mode at Γ is 85 cm⁻¹, with 65% of its kinetic energy on Rb and 25% on Pd; and the lowest mode of the waves that double the cell, at R, is 62 cm⁻¹, with 100% of its kinetic energy on F. A mode can be low because its atoms are heavy, so these shares needn't show which atom is held most loosely.", "At 300 K its phonons are strongly damped. Heat then also shifts their frequencies, which is left out, and can change the value by a third or more.", "A separate calculation of its harmonic spectrum, by frozen waves, found no imaginary mode at its own wavevectors.", "The remaining notes are on the crystal's structure and ground state.", "Learned potentials relaxed some other structures of this formula and put them higher, and DFT didn't calculate them, so one may still be lower.", "Without a U, the gap in r²SCAN of a compound with moments on an open d shell can be several times too narrow."]}, "run_times": {"this_property": ["Drawing of randomly displaced supercells: 1 s on 4 vCPUs (AMD EPYC).", "r²SCAN single point, 50 runs (spin-polarised): from 9 s (30 atoms, 12 k-points) to 26 s (50 atoms, 16 k-points) on 16 vCPUs (AMD EPYC), summing to 13 min.", "PBEsol+U single point, 2 runs (10 atoms, spin-polarised): 5 s (4×4×4 k-mesh) and 8 s (6×6×6 k-mesh) on 4 vCPUs (AMD EPYC).", "PBEsol+U relaxation (10 atoms, 4×4×4 k-mesh, spin-polarised, 5 steps): 7 s on 4 vCPUs (AMD EPYC).", "PBEsol+U single point with band energies, 5 runs (10 atoms, 6×6×6 k-mesh, spin-polarised): from 10 s (bands at 19 k-points) to 12 s (bands at 31 k-points) on 4 vCPUs (AMD EPYC), summing to 54 s.", "PBEsol+U DFPT permittivity and Born charges with their ground state (10 atoms, 5×5×5 k-mesh, further k-points of its own for the field's response, spin-polarised): 15 s on 16 vCPUs (AMD EPYC).", "phono3py and FourPhonon, phonon Boltzmann transport with three-phonon scattering and randomly sampled four-phonon processes, after a fit of force constants to given forces (5 atoms, 2,197 three-phonon q-points): 86 s on 16 vCPUs (AMD EPYC).", "Together these used 3.9 vCPU-hours."]}}